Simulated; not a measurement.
{"material": "amorphous SiO₂/largely crystalline HfO₂ with an oxide layer of 75% Dy and 25% Nb", "family": "dipole layers between amorphous silica and largely crystalline hafnia", "design": {"dopant": "Dy", "codopant": "Nb", "share": 25}, "added_cations_1e14_per_cm2": {"Dy": 5.44, "Nb": 1.81}, "method": "Learned potentials made this structure. NEP89 quenched the two films, and PET-MAD relaxed them, and then, with every mass set to 25 u, melted the middle of the stack at 5000 K, held it at 3200 K for 4.5 ps, cooled it to 1400 K in 9 ps and then to 100 K, and relaxed it. r²SCAN in our DFT code at 500 eV (PAW, Γ point, dipole correction) then relaxed it for up to 12 steps, towards 0.12 eV/Å. Atoms tagged 0 stayed where the potentials put them, and those tagged 2 moved as one body. The undoped stacks' and crystalline oxides' values were calculated beforehand in our DFT code, with the same PAW files. A threshold shift is the vacuum step of a blank, which is the same stack with a layer of HfO₂, less this stack's. The learned potential is poor for open 4f shells, so it melted Y in place of Dy, and only the DFT relaxation tells the two apart. There Dy is trivalent, with its 4f electrons held in the core, so their levels are left out of the gap.", "check_against_measurements": "This method missed its check: for six elements, differences between mean shifts were 0.32 V off, where 0.25 was allowed and predicting no change gives 0.44. That supports a large change's direction, and not its size. The other quantities are unchecked. Measured with Dy alone, in other stacks: about −0.25 V from a 1 nm cap, of which an unknown share reached the interface (Van Elshocht et al., Journal of Vacuum Science and Technology B 27, 209, 2009). No measured shift was compared for Nb.", "limits": "There is no silicon channel, gate metal or fixed charge, and the layer was put at the interface by hand. The potentials have no explicit long-range electrostatics. PET-MAD's energies favour large dipoles more than r²SCAN's do, so it probably exaggerates differences between layers. The slab's free faces can set its gap. The melt's height is fixed by an assumed volume for each oxide, which the added thickness mostly repeats.", "note": "This is one small glass. Its step scatters from glass to glass by 0.6 to 1.2 V, depending on the layer, so only the mean of many is a prediction. A state's shares are as our DFT code divides it among the atoms, and another division would give other shares.", "caution": "Some of these results are doubtful; see the notes after them.", "zero_of_the_shifts": "The blank only adds HfO₂ to HfO₂, which should shift nothing, yet its vacuum step lies 0.26 ± 0.05 V from that of the stack with no layer, for an unknown cause. So the zero of these shifts is unsure by about that much, and those from the blank were mostly more negative than the measured ones.", "threshold_shift_of_all_cells_V": {"mean": -0.32, "standard_error": 0.066, "cells": 128, "mean_from_the_stack_with_no_layer": -0.056}, "r2SCAN": {"vacuum_step_hafnia_less_silica_eV": -1.054, "slab_gap_eV": 3.576, "highest_filled_state_shares": {"O": 0.96, "Si": 0.0, "Hf": 0.04, "Dy": 0.0, "Nb": 0.0}, "lowest_empty_state_shares": {"O": 0.29, "Si": 0.0, "Hf": 0.05, "Dy": 0.01, "Nb": 0.65}, "threshold_shift_V": -0.89, "largest_force_left_eV_per_angstrom": 0.089, "dopants": {"Dy": {"effective_coordination_number": 6.32, "oxygen_bond_angstrom": 2.309, "share_of_its_oxygens_on_Si": 0.52, "share_of_its_oxygens_on_Hf": 0.41}, "Nb": {"effective_coordination_number": 4.55, "oxygen_bond_angstrom": 1.904, "share_of_its_oxygens_on_Si": 0.2, "share_of_its_oxygens_on_Hf": 0.6}}, "Si_O_Si_bridges": 42, "oxygens_on_one_Si": 12, "O_O_bonds": 0}, "structure_from_the_learned_potentials": {"cell_angstrom": [10.5, 10.5, 29.0], "elements": "O O O O O Si Si O Si Si Si Si O O O O O O Si O O O Si O Si Si O Si Si O O O O O O Si O O O O Si O O O O Si Si Si O O O Si Si Si O O O O O O O Si O O O Si O O Si Si O O Hf Hf O Hf Hf O Hf O O O O O Hf O O O O Hf O O Hf Hf Hf Hf Hf O Hf O O Hf Hf O O O O O O O O Hf O O Hf O Hf O O O O O Hf O O Hf O O O O O Hf O O O O Hf O Hf O O O Hf O Dy Dy O Dy O O O O Dy Dy O Nb O Dy O O O Nb O O O O", "tags": "1110001010101101001111000100110001011100111010110101001111011100011100002121211222111211111221211111222121112222222222212111111221222111211212221111111111111111111111", "positions_angstrom": [[7.998, 0.596, 10.34], [1.134, 8.015, 9.446], [8.718, 8.994, 15.085], [3.056, 2.138, 5.229], [9.836, 2.84, 7.521], [6.588, 8.017, 8.478], [8.325, 7.667, 10.71], [6.633, 6.939, 7.274], [2.751, 8.23, 9.23], [5.746, 5.693, 6.786], [5.517, 1.879, 13.506], [9.728, 3.36, 5.967], [9.322, 9.041, 10.343], [0.229, 2.998, 13.914], [7.892, 8.933, 8.324], [3.018, 1.88, 10.138], [4.562, 0.267, 6.396], [6.863, 2.815, 7.462], [1.713, 3.452, 13.257], [1.468, 3.192, 11.674], [6.857, 1.241, 12.789], [6.828, 7.533, 10.019], [1.737, 2.535, 6.062], [1.404, 1.349, 7.138], [3.181, 6.99, 6.642], [0.338, 6.588, 9.736], [0.522, 5.616, 8.471], [4.098, 9.515, 7.263], [9.427, 10.352, 14.533], [4.66, 0.1, 10.997], [2.936, 9.624, 8.414], [5.341, 8.984, 8.152], [10.031, 4.957, 6.092], [1.304, 0.598, 11.852], [1.696, 6.51, 6.24], [1.56, 1.802, 10.829], [3.581, 8.215, 10.583], [1.812, 5.057, 13.392], [3.284, 7.019, 8.276], [5.412, 4.876, 8.147], [4.506, 1.703, 10.743], [0.477, 1.718, 9.633], [2.302, 6.764, 16.241], [1.871, 3.975, 6.831], [4.699, 2.415, 12.186], [6.883, 3.196, 5.867], [0.59, 5.929, 12.775], [9.377, 3.489, 13.061], [3.531, 8.483, 6.14], [9.759, 4.999, 12.627], [0.426, 2.668, 5.107], [4.202, 9.189, 11.769], [5.512, 3.273, 8.262], [0.095, 1.511, 8.094], [9.24, 6.571, 9.93], [8.346, 7.675, 12.279], [0.959, 6.385, 11.241], [0.453, 7.261, 13.663], [6.562, 4.777, 5.737], [5.478, 8.6, 12.493], [9.059, 0.018, 12.872], [8.667, 10.072, 9.206], [9.449, 0.382, 7.996], [4.343, 6.039, 6.062], [8.344, 2.953, 5.259], [8.196, 1.076, 11.912], [5.49, 2.542, 9.717], [2.889, 9.276, 12.758], [0.892, 5.282, 6.932], [4.426, 1.811, 6.02], [4.299, 2.592, 7.443], [5.72, 2.302, 5.172], [7.339, 1.64, 23.463], [0.379, 2.708, 19.795], [2.086, 0.496, 23.883], [0.41, 7.97, 19.621], [3.838, 1.646, 23.463], [5.576, 6.802, 20.037], [9.017, 0.122, 18.574], [2.083, 5.75, 23.891], [0.335, 2.899, 21.884], [9.086, 8.189, 23.832], [2.084, 9.222, 20.185], [7.319, 6.521, 18.164], [3.778, 2.763, 19.739], [5.59, 0.496, 23.886], [3.725, 4.212, 18.275], [0.1, 6.623, 17.72], [2.136, 1.489, 19.57], [7.346, 2.644, 19.831], [9.143, 4.059, 20.214], [0.333, 5.425, 22.076], [3.833, 6.9, 23.461], [2.03, 0.29, 17.9], [9.086, 9.557, 22.354], [5.648, 5.3, 18.555], [7.346, 7.885, 19.717], [5.508, 4.055, 20.221], [9.008, 5.306, 18.472], [7.327, 1.303, 18.213], [9.083, 5.748, 23.893], [0.335, 1.642, 23.464], [5.587, 9.561, 22.358], [5.552, 1.537, 20.081], [5.585, 5.752, 23.89], [0.331, 9.344, 18.0], [5.525, 9.338, 20.204], [0.292, 4.08, 18.255], [7.338, 0.174, 22.066], [5.585, 2.938, 23.838], [9.086, 2.934, 23.846], [2.085, 9.563, 22.354], [2.082, 8.191, 23.826], [0.335, 8.151, 21.874], [7.336, 6.897, 23.463], [0.335, 0.178, 22.068], [9.085, 4.307, 22.371], [7.345, 2.897, 21.885], [5.582, 8.192, 23.832], [4.23, 6.816, 17.961], [3.836, 8.152, 21.874], [7.302, 9.337, 18.293], [1.936, 5.359, 17.817], [2.102, 6.777, 19.468], [0.116, 1.403, 18.072], [5.642, 0.175, 18.638], [7.094, 6.026, 14.561], [7.34, 8.146, 21.876], [3.835, 5.424, 22.078], [2.02, 1.407, 16.289], [3.839, 0.178, 22.07], [5.586, 4.312, 22.368], [2.087, 2.937, 23.838], [9.092, 1.507, 20.051], [9.17, 6.822, 19.887], [3.906, 9.348, 18.137], [0.334, 6.899, 23.46], [5.101, 8.13, 15.408], [3.813, 7.96, 19.787], [9.084, 0.491, 23.884], [9.156, 9.334, 20.147], [7.338, 5.424, 22.077], [2.083, 4.31, 22.367], [3.837, 2.9, 21.881], [6.929, 8.099, 13.929], [2.591, 0.366, 14.278], [5.624, 4.608, 16.549], [0.096, 2.802, 16.264], [5.717, 3.106, 14.572], [8.164, 3.426, 14.066], [4.166, 1.486, 17.898], [9.334, 1.074, 15.538], [0.453, 8.013, 15.848], [0.572, 9.082, 12.191], [2.054, 3.936, 20.269], [7.155, 4.452, 15.38], [2.789, 2.614, 14.045], [3.871, 3.018, 16.12], [8.789, 4.503, 16.42], [0.495, 9.862, 14.318], [4.73, 0.781, 14.395], [3.737, 8.02, 16.541], [2.384, 9.35, 16.105], [1.951, 4.112, 16.271], [7.321, 4.057, 18.479], [9.044, 2.469, 11.845]]}, "structure_after_r2SCAN": {"cell_angstrom": [10.5, 10.5, 29.0], "elements": "O O O O O Si Si O Si Si Si Si O O O O O O Si O O O Si O Si Si O Si Si O O O O O O Si O O O O Si O O O O Si Si Si O O O Si Si Si O O O O O O O Si O O O Si O O Si Si O O Hf Hf O Hf Hf O Hf O O O O O Hf O O O O Hf O O Hf Hf Hf Hf Hf O Hf O O Hf Hf O O O O O O O O Hf O O Hf O Hf O O O O O Hf O O Hf O O O O O Hf O O O O Hf O Hf O O O Hf O Dy Dy O Dy O O O O Dy Dy O Nb O Dy O O O Nb O O O O", "tags": "1110001010101101001111000100110001011100111010110101001111011100011100002121211222111211111221211111222121112222222222212111111221222111211212221111111111111111111111", "positions_angstrom": [[7.896, 0.606, 10.251], [1.082, 8.058, 9.321], [8.567, 9.071, 14.957], [3.056, 2.138, 5.229], [9.836, 2.84, 7.521], [6.588, 8.017, 8.478], [8.288, 7.698, 10.678], [6.633, 6.939, 7.274], [2.709, 8.227, 9.2], [5.746, 5.693, 6.786], [5.421, 1.857, 13.427], [9.728, 3.36, 5.967], [9.303, 9.085, 10.336], [0.105, 3.066, 13.744], [7.892, 8.933, 8.324], [2.967, 1.939, 10.065], [4.562, 0.267, 6.396], [6.863, 2.815, 7.462], [1.597, 3.558, 13.138], [1.401, 3.312, 11.544], [6.753, 1.221, 12.696], [6.785, 7.548, 10.018], [1.737, 2.535, 6.062], [1.404, 1.349, 7.138], [3.181, 6.99, 6.642], [0.282, 6.656, 9.664], [0.522, 5.616, 8.471], [4.098, 9.515, 7.263], [9.28, 10.42, 14.395], [4.528, 0.108, 10.944], [2.936, 9.624, 8.414], [5.341, 8.984, 8.152], [10.031, 4.957, 6.092], [1.314, 0.72, 11.898], [1.696, 6.51, 6.24], [1.534, 1.873, 10.804], [3.507, 8.186, 10.564], [1.67, 5.158, 13.299], [3.284, 7.019, 8.276], [5.412, 4.876, 8.147], [4.44, 1.712, 10.688], [0.432, 1.677, 9.642], [2.096, 6.827, 16.047], [1.871, 3.975, 6.831], [4.618, 2.437, 12.12], [6.883, 3.196, 5.867], [0.447, 6.021, 12.689], [9.242, 3.56, 12.91], [3.531, 8.483, 6.14], [9.641, 5.066, 12.473], [0.426, 2.668, 5.107], [4.094, 9.198, 11.727], [5.512, 3.273, 8.262], [0.095, 1.511, 8.094], [9.183, 6.636, 9.829], [8.311, 7.698, 12.241], [0.863, 6.532, 11.189], [0.286, 7.348, 13.569], [6.562, 4.777, 5.737], [5.396, 8.643, 12.42], [8.988, 0.086, 12.727], [8.641, 10.09, 9.181], [9.449, 0.382, 7.996], [4.343, 6.039, 6.062], [8.344, 2.953, 5.259], [8.086, 1.128, 11.803], [5.48, 2.524, 9.702], [2.764, 9.264, 12.688], [0.892, 5.282, 6.932], [4.426, 1.811, 6.02], [4.299, 2.592, 7.443], [5.72, 2.302, 5.172], [7.144, 1.62, 23.215], [0.196, 2.712, 19.558], [1.892, 0.477, 23.635], [0.207, 7.973, 19.396], [3.644, 1.627, 23.215], [5.382, 6.799, 19.798], [8.827, 0.144, 18.331], [1.888, 5.731, 23.643], [0.141, 2.88, 21.636], [8.892, 8.17, 23.584], [1.888, 9.227, 19.936], [7.134, 6.533, 17.932], [3.595, 2.754, 19.507], [5.396, 0.477, 23.638], [3.54, 4.207, 18.047], [-0.086, 6.658, 17.541], [1.95, 1.493, 19.348], [7.15, 2.653, 19.574], [8.93, 4.051, 19.962], [0.139, 5.406, 21.828], [3.639, 6.881, 23.212], [1.84, 0.319, 17.672], [8.892, 9.538, 22.106], [5.453, 5.319, 18.324], [7.149, 7.896, 19.476], [5.336, 4.042, 19.968], [8.828, 5.323, 18.259], [7.134, 1.315, 17.969], [8.889, 5.729, 23.645], [0.141, 1.623, 23.216], [5.393, 9.542, 22.11], [5.368, 1.525, 19.848], [5.391, 5.733, 23.642], [0.148, 9.371, 17.761], [5.347, 9.328, 19.959], [0.127, 4.111, 18.046], [7.144, 0.155, 21.817], [5.391, 2.919, 23.59], [8.892, 2.915, 23.598], [1.891, 9.544, 22.106], [1.888, 8.172, 23.578], [0.14, 8.132, 21.625], [7.142, 6.878, 23.215], [0.14, 0.159, 21.82], [8.891, 4.288, 22.123], [7.151, 2.878, 21.636], [5.388, 8.173, 23.584], [3.993, 6.81, 17.747], [3.642, 8.133, 21.626], [7.121, 9.345, 18.053], [1.766, 5.403, 17.6], [1.901, 6.777, 19.283], [-0.06, 1.427, 17.851], [5.458, 0.178, 18.405], [6.941, 6.009, 14.367], [7.146, 8.127, 21.628], [3.64, 5.405, 21.829], [1.83, 1.477, 16.086], [3.645, 0.159, 21.822], [5.391, 4.293, 22.12], [1.893, 2.918, 23.59], [8.894, 1.508, 19.808], [8.967, 6.823, 19.678], [3.726, 9.349, 17.921], [0.14, 6.88, 23.212], [4.986, 8.131, 15.263], [3.613, 7.959, 19.553], [8.89, 0.472, 23.636], [8.969, 9.335, 19.893], [7.143, 5.405, 21.828], [1.888, 4.291, 22.119], [3.643, 2.88, 21.633], [6.822, 8.102, 13.854], [2.432, 0.465, 14.101], [5.396, 4.714, 16.307], [-0.065, 2.867, 16.08], [5.634, 3.052, 14.515], [8.023, 3.485, 13.899], [3.969, 1.49, 17.678], [9.142, 1.156, 15.369], [0.275, 8.096, 15.723], [0.489, 9.139, 12.122], [1.872, 3.929, 20.03], [7.001, 4.472, 15.248], [2.687, 2.714, 13.895], [3.709, 3.062, 15.955], [8.678, 4.558, 16.213], [0.346, 9.932, 14.214], [4.585, 0.768, 14.269], [3.565, 8.051, 16.32], [2.239, 9.41, 15.904], [1.779, 4.175, 16.055], [7.124, 4.052, 18.184], [8.905, 2.535, 11.695]]}, "notes_on_the_results": {"known_limit": "Where our DFT code holds a lanthanide's 4f shell in the core, it uses pslibrary's PAW files with an added f projector. That projector was set by agreement with VASP, so a repeat in VASP isn't wholly independent. "}, "run_times": ["melt and quench of 2 cells with the learned potential PET-MAD, 64 runs (166 atoms): 2,020 to 5,031 s each on 4 vCPUs (AMD EPYC, Intel Xeon).", "r²SCAN relaxation in our DFT code, 128 runs (166 atoms): 117 to 952 s each on 16 vCPUs (AMD EPYC, Intel Xeon).", "HSE06 single point in our DFT code, 4 runs (166 atoms): 514 to 1,185 s each on 16 vCPUs (AMD EPYC, Intel Xeon)."]}